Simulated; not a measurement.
{"formula": "Pu2Ni2Sn", "space_group": "P4/mbm", "property": "plasma frequency and Fermi velocity", "method": {"name": "r²SCAN", "program": "The DFT code and BoltzTraP2 26.3.1", "known_error": "In our tests on 28 metals, its plasma frequencies missed the measured ones by 13% in the median and were mostly too high, most of all in the magnets Fe and FeSn, at 1.7 and 2.6 times the measured."}, "notes": ["BoltzTraP2 interpolated the bands from 1566 irreducible k-points. The sums over the Fermi surface are at 300 K, without spin–orbit coupling. The plasma frequency is Drude's, unscreened. All electrons are taken to have one mean free path λ, which isn't calculated. Correlations that make electrons heavier are left out.", "In reality an actinide's 5f bands are much changed by spin–orbit coupling and by correlation, which are left out, so these figures are only a rough guide wherever those bands reach the Fermi level.", "These are the figures of the magnetic order that is given, and can change much with that order.", "The remaining notes are on the crystal's structure and ground state.", "A partly filled 5f shell has several states in r²SCAN, and a calculation can end in one that is up to 0.1 eV per atom above the lowest, with another gap and another ranking of the magnetic orders. In our tests, r²SCAN's volumes for metals with moments on plutonium ran from 6% too small to 10% too large.", "The ground state's moments on plutonium are the spins alone, without the orbital moments that spin–orbit coupling brings. The real moments on plutonium, and their order, may be quite different, and in many such metals they vanish.", "DFT can miss strong correlation in the 5f bands of plutonium, so the real states at the Fermi level may be quite different.", "r²SCAN can give a metal moments that are too large, or that the real one lacks, and can choose the wrong order."], "caution": "The crystal's structure or ground state is in some doubt; see the notes after the results.", "structure": {"cell": {"a": 7.341, "c": 3.679}, "sites": [["Pu", "4g", 0.1785, 0.6785, 0], ["Ni", "4h", 0.3787, 0.8787, 0.5], ["Sn", "2b", 0, 0, 0.5]], "relaxed_in": "r²SCAN", "starting_structure": "a calculated one from the Materials Project"}, "values": {"plasma_frequency_eV": 1.23, "rms_fermi_velocity_1e5_m_per_s": 0.91, "resistivity_times_mean_free_path_1e-16_ohm_m2": 34.4, "lowest_plasma_frequency_eV": 1.22, "highest_plasma_frequency_eV": 1.23, "resistivity_times_mean_free_path_along_best_axis_1e-16_ohm_m2": 33.9, "resistivity_times_mean_free_path_along_worst_axis_1e-16_ohm_m2": 35.5}, "ground_state": {"method": "r²SCAN", "program": "dft", "energy_above_hull_meV_per_atom": 33, "magnetic_order": "antiferromagnetic"}, "notes_on_the_results": {"notes": ["The plasma frequency is 1.23 eV in the ab plane and 1.22 along c, with a root mean square of 1.23. On their own k-mesh, these sums have 1.39 states per eV and atom at the Fermi level.", "The resistivity times λ is 33.9 × 10⁻¹⁶ Ω m² in the ab plane and 35.5 along c, with a harmonic mean of 34.4.", "The remaining notes are on the crystal's structure and ground state.", "Learned potentials relaxed some other structures of this formula and put them higher, and DFT didn't calculate them, so one may still be lower.", "In its magnetic order, a distortion shifts atoms by up to 0.03 Å, which is averaged out in the structure that is given."]}, "run_times": {"this_property": ["r²SCAN single point with band energies, 22 runs (20 atoms, 256 k-points, spin-polarised): from 2.2 min (bands at 42 k-points) to 4.7 min (bands at 215 k-points) on 16 vCPUs (AMD EPYC), summing to 73 min.", "BoltzTraP2, band interpolation and Boltzmann transport, 5 runs (20 atoms, 34 bands): from 6 s (94 irreducible k-points) to 28 s (1,566 irreducible k-points) on 4 vCPUs, summing to 58 s.", "Together these used 20 vCPU-hours."]}}